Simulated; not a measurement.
{"formula": "UPtSn", "space_group": "F-43m", "property": "altermagnetism and spin splitting", "method": {"name": "r²SCAN", "program": "dft", "known_error": "Its classing of a given order agreed with a second analysis for all 137 antiferromagnets in our tests, so it is as sure as the calculated order and structure."}, "notes": ["These values belong to the calculated collinear order, which may well not be the real one, and another order would have others.", "The values leave out spin–orbit coupling.", "The remaining notes are on the crystal's structure and ground state.", "A partly filled 5f shell has several states in r²SCAN, and a calculation can end in one that is up to 0.1 eV per atom above the lowest, with another gap and another ranking of the magnetic orders. In our tests, r²SCAN's volumes for metals with moments on uranium ran from 4% too small to 7% too large.", "The moments on uranium are the spins alone, without the orbital moment, which opposes the spin and is usually as large or larger. The real moments on uranium, and their order, may be quite different, and in many such metals they vanish.", "DFT can miss strong correlation in the 5f bands of uranium, so the real states at the Fermi level may be quite different.", "r²SCAN can give a metal moments that are too large, or that the real one lacks, and can choose the wrong order."], "caution": "The crystal's structure or ground state is in some doubt; see the notes after the results.", "structure": {"cell": {"a": 6.665}, "sites": [["U", "4a", 0, 0, 0], ["Pt", "4c", 0.25, 0.25, 0.25], ["Sn", "4b", 0.5, 0.5, 0.5]], "relaxed_in": "r²SCAN", "starting_structure": "a measured one from the Crystallography Open Database"}, "values": {"is_altermagnet": false, "largest_spin_moment_within_a_sphere_μB": 2.02}, "ground_state": {"method": "r²SCAN", "program": "dft", "energy_above_hull_meV_per_atom": 0, "magnetic_order": "antiferromagnetic"}, "notes_on_the_results": {"notes": ["In the calculated order, spins are opposed in 2/3 of the U–U pairs at 4.71 Å and in 1/3 at 6.67 Å. The real crystal's pattern can be another.", "It isn't an altermagnet, since a translation takes one spin's atoms to the other's, which makes the two spins' bands the same at every k-point. None of the orders that were searched is one.", "The remaining notes are on the crystal's structure and ground state.", "In its magnetic order, a distortion strains the crystal by up to 0.3%, which is averaged out in the structure that is given.", "Spin–orbit coupling takes the ground state's density of states at the Fermi level from 0.31 to 0.00 per eV per atom."]}}